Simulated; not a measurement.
{"formula": "Si2SeS3", "space_group": "Cm", "property": "point defect", "of": {"defect": "interstitial H"}, "method": {"name": "DD-RSH-CAM supercell at one k-point, with the atoms held where r²SCAN+rVV10 left them after a search in PBEsol, and corrected for its size", "program": "VASP 6.6.1, with our DFT code for the band gap and the permittivities, and pydefect 0.10.1 for the correction", "known_error": "Hydrogen's levels were 0.13 eV from measured ones on average in eight semiconductors, though in wide gaps it came out deep where a shallow state is also seen."}, "notes": ["Charges from +1 to −1 were calculated, in a supercell of 48 atoms whose images lie 11.2 Å apart. There, at one mean-value k-point, away from Γ, VASP relaxed twelve defect structures with PBEsol, and then, with r²SCAN+rVV10, the best at each charge that the defect held. A relaxation stops, often at its first step in the second functional, once it is predicted to gain under 4 meV more in the first or 8 meV in the second, and that gain is counted. One that runs out of steps may have up to 50 meV left. The size correction (after Kumagai and Oba) uses a static permittivity of 3.7 to 8.0 by axis.", "Only its likeliest places were calculated, so a lower one may have been missed. Only the nearest neighbours are listed, so longer bonds may be left out.", "The remaining notes are on the crystal's structure and ground state.", "The gap in r²SCAN+rVV10 is typically 20 to 30% too narrow, by our tests."], "caution": "Some of these results are doubtful; see the notes after them.", "values": {"host_band_gap_eV": 4.46, "stable_charges": [1, -1], "transition_levels": [{"charges": "+1/-1", "above_valence_band_eV": 2.65, "below_conduction_band_eV": 1.81}]}, "structure": {"cell": {"a": 11.173, "b": 5.597, "c": 5.618, "beta": 119.97}, "sites": [["Si", "4b", 0, 0.2472, 0], ["Se", "2a", 0.3722, 0, 0.6461], ["S", "2a", 0.1181, 0, 0.9115], ["S", "2a", 0.6164, 0, 0.3186], ["S", "2a", 0.8865, 0, 0.1012]], "relaxed_in": "r²SCAN+rVV10", "starting_structure": "a calculated one from the Open Quantum Materials Database"}, "ground_state": {"method": "r²SCAN+rVV10", "program": "our DFT code", "energy_above_hull_meV_per_atom": 13, "magnetic_order": "none"}, "notes_on_the_results": {"notes": ["VASP then ran DD-RSH-CAM on three of the defect's structures and on the perfect cell, with the atoms held. Those are the states that were stable in r²SCAN or might become so, and the hybrid hasn't tested any other charge. The valence-band top is the perfect cell's highest level, moved by r²SCAN's step from its k-point to the true top, and the gap of 4.5 eV is DD-RSH-CAM's by our DFT code. DD-RSH-CAM's share of exact exchange falls from 100% at short range to 24% at long range, which is the inverse of the crystal's electronic permittivity, and is half way between at 0.4 Å.", "As the Fermi level rises through the gap, the defect's charge goes from +1 to −1. (+1/−1) lies 2.65 eV above the valence-band top and 1.81 eV below the conduction-band bottom. It takes more than one electron at once (negative U), and there the charge 0 lies 0.47 eV higher.", "Counting from the valence-band top, the study from r²SCAN+rVV10's energies, in HSE06's gap of 3.5 eV, has (+1/−1) at 1.98 eV. That puts (+1/−1) 1.51 eV below HSE06's conduction-band bottom.", "At a charge of +1, it has 1 S at 1.41 Å. At a charge of −1, it has 1 Si at 1.48 Å, and one Si atom has moved 0.7 Å towards it.", "At a charge of −1 at least one starting structure didn't settle, or rearranged the whole cell, and is left out."]}, "run_times": {"this_property": ["Our DFT code, r²SCAN DFPT permittivity and Born charges with their ground state (6 atoms, 4×4×4 k-mesh, further k-points of its own for the field's response): 12 s on 16 vCPUs (AMD EPYC).", "Our DFT code, RPA@r²SCAN dielectric matrix at one q-point with its ground state (6 atoms, 4 k-points, 635 empty bands, 150 eV screening cutoff): 9 s on 16 vCPUs (AMD EPYC).", "Our DFT code, DD-RSH-CAM single point (6 atoms, 4×4×4 k-mesh): 35 s on 16 vCPUs (AMD EPYC).", "Our DFT code, DD-RSH-CAM's screened stand-in single point with band energies (6 atoms, 4×4×4 k-mesh, bands at 2 k-points): 52 s on 16 vCPUs (AMD EPYC).", "Our DFT code, r²SCAN single point, 2 runs (6 atoms): 8 s (4×4×4 k-mesh) and 14 s (245 k-points) on 4 vCPUs (AMD EPYC).", "Our DFT code, r²SCAN single point with band energies, 4 runs (6 atoms): from 8 s (4×4×4 k-mesh, bands at 10 k-points) to 18 s (4×4×4 k-mesh, bands at 132 k-points) on 4 vCPUs (AMD EPYC), summing to 46 s.", "Our DFT code, HSE06 single point with band energies (6 atoms, 4×4×4 k-mesh, bands at 2 k-points): 34 s on 16 vCPUs (AMD EPYC).", "Our DFT code, r²SCAN DFPT Γ-point phonons, permittivity and Born charges with their ground state (6 atoms, 4×4×4 k-mesh, further k-points of its own for the field's response): 16 s on 16 vCPUs (AMD EPYC).", "pydefect, finite-size charge corrections, 14 runs: 2 to 3 s each on 4 vCPUs, summing to 33 s.", "Its runs, timed or not, include those on the perfect crystal, and the semilocal search for the defect's structures."]}}